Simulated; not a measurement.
{"formula": "Sr2Sb2O7", "space_group": "Imma", "property": "Seebeck coefficient against doping and temperature", "of": {"carriers": "holes"}, "method": {"name": "Boltzmann equation at a constant relaxation time, on HSE06's bands with spin–orbit coupling, as our own script fitted them to its levels and r²SCAN's", "program": "The DFT code and BoltzTraP2 26.3.1"}, "notes": ["BoltzTraP2 interpolated the bands from 130 k-points that symmetry leaves distinct, and misses further points near the edges by about 1 meV.", "Each mass is that of one parabolic band with as many holes and the same conductivity or Seebeck coefficient.", "The values without an axis are for grains of all orientations side by side.", "While one sign of carrier conducts, the coefficient depends on how the relaxation time changes with energy, and not on its length. The second set of values has scattering in proportion to the density of states, which in doped crystals missed measurements by more, nearly always falling short, and sometimes had the wrong sign.", "The highest power factor is sought among the dopings of 10¹⁷ to 10²¹ per cm³ that give the coefficient the carriers' own sign, and leave the Fermi level within 0.5 eV of the gap.", "Doping only moves the Fermi level in the static crystal's bands, which is crude at 10²¹ per cm³. Phonon drag and polarons are left out, and whether the crystal can be so doped or so heated isn't calculated.", "The remaining notes are on the crystal's structure and ground state.", "The gap in r²SCAN is typically 20 to 30% too narrow, by our tests."], "caution": "Some of these results are doubtful; see the notes after them.", "values": {"net_doping_per_cm3": [1e+18, 1e+19, 1e+20, 1e+21], "seebeck_coefficient_microvolt_per_K": {"300 K": [654, 456, 263, 93], "600 K": [734, 536, 339, 149], "900 K": [775, 576, 378, 184]}, "seebeck_coefficient_with_scattering_by_density_of_states_microvolt_per_K": {"300 K": [584, 386, 198, 61], "600 K": [681, 483, 287, 106], "900 K": [729, 531, 334, 142]}, "seebeck_coefficient_by_axis_microvolt_per_K": {"a": {"300 K": [617, 419, 225, 62], "600 K": [711, 513, 317, 143], "900 K": [776, 578, 381, 197]}, "b": {"300 K": [647, 449, 256, 78], "600 K": [716, 518, 320, 126], "900 K": [757, 559, 361, 166]}, "c": {"300 K": [666, 468, 276, 106], "600 K": [748, 550, 353, 161], "900 K": [784, 585, 387, 190]}}, "conductivity_over_relaxation_time_1e18_per_ohm_m_s": {"300 K": [0.014, 0.14, 1.4, 12], "600 K": [0.011, 0.11, 1.1, 9.4], "900 K": [0.0085, 0.084, 0.84, 7.5]}, "conductivity_over_relaxation_time_by_axis_1e18_per_ohm_m_s": {"a": {"300 K": [0.0045, 0.044, 0.41, 2.4], "600 K": [0.0026, 0.026, 0.25, 1.9], "900 K": [0.0019, 0.019, 0.19, 1.6]}, "b": {"300 K": [0.016, 0.16, 1.5, 12], "600 K": [0.011, 0.11, 1.1, 8.8], "900 K": [0.0079, 0.079, 0.78, 6.6]}, "c": {"300 K": [0.022, 0.22, 2.2, 20], "600 K": [0.019, 0.19, 1.9, 17], "900 K": [0.016, 0.16, 1.5, 14]}}, "fermi_level_below_the_valence_band_top_eV": {"300 K": [-0.13, -0.07, -0.01, 0.09], "600 K": [-0.33, -0.21, -0.08, 0.06], "900 K": [-0.54, -0.36, -0.18, 0.01]}, "conductivity_mass_in_electron_masses": {"300 K": [2.0, 2.0, 2.0, 2.4], "600 K": [2.6, 2.6, 2.6, 3.0], "900 K": [3.3, 3.3, 3.4, 3.8]}, "seebeck_mass_in_electron_masses": {"300 K": [3.5, 3.5, 3.5, 3.3], "600 K": [3.2, 3.2, 3.2, 3.0], "900 K": [2.9, 2.9, 2.9, 2.8]}, "highest_power_factor_over_relaxation_time_1e10_W_per_m_K2_s": {"300 K": 13, "600 K": 22, "900 K": 25}, "doping_at_that_power_factor_per_cm3": {"300 K": 4e+20, "600 K": 7e+20, "900 K": 1e+21}, "seebeck_coefficient_at_that_power_factor_microvolt_per_K": {"300 K": 155, "600 K": 179, "900 K": 187}, "gap_of_these_bands_eV": 3.34}, "structure": {"cell": {"a": 7.483, "b": 10.4, "c": 7.713}, "sites": [["Sr", "4a", 0, 0, 0], ["Sr", "4c", 0.25, 0.25, 0.25], ["Sb", "4b", 0, 0, 0.5], ["Sb", "4d", 0.25, 0.25, 0.75], ["O", "4e", 0, 0.25, 0.8467], ["O", "8h", 0, 0.0913, 0.2819], ["O", "16j", 0.203, 0.1188, 0.5695]], "relaxed_in": "r²SCAN", "starting_structure": "a calculated one from the Materials Project"}, "ground_state": {"method": "r²SCAN", "program": "dft", "energy_above_hull_meV_per_atom": 0, "magnetic_order": "none"}, "notes_on_the_results": {"notes": ["The bands are r²SCAN's, corrected by a fit to HSE06's own levels at 36 k-points. Near the edges the fit misses a point that is left out of it by about 4 meV, on average.", "The bands have a gap of 3.34 eV, against a gap of 2.31 eV in r²SCAN with spin–orbit coupling.", "Within 0.3 eV of their top, the valence bands have maxima at the zone-boundary point k = (0.5, 0, 0.5) (2 valleys), at the zone-boundary point k = (0, 0.5, 0.5) (one valley, 0.19 eV lower) and at the zone-boundary point k = (0, 1, 0) (one valley, 0.29 eV lower). Here k is in the reciprocal axes of the conventional cell. Valleys with a barrier of under 15 meV between them count as one."], "on_the_method": {"known_error": "In our only tests with gaps over 1 eV in r²SCAN, on three oxides and TiCoSb, whose gaps reach 2.2 eV, it fell short of all 14 measured coefficients, typically by a third."}}, "run_times": {"this_property": ["r²SCAN+SOC single point with band energies, 5 runs (22 atoms, 3×3×3 k-mesh): from 8 s (bands at 6 k-points) to 42 s (bands at 56 k-points) on 16 vCPUs (AMD EPYC), summing to 2.4 min.", "Gaussian-process model of a hybrid's correction to the bands, 3 runs: 1 s each on 4 vCPUs (AMD EPYC), summing to 3 s.", "HSE06+SOC single point with band energies, 4 runs (22 atoms, 16 k-points, light settings): from 92 s to 2.2 min (both of those: bands at 6 k-points) on 32 vCPUs (AMD EPYC), summing to 7.9 min.", "BoltzTraP2, band interpolation and Boltzmann transport (22 atoms, 14 bands, 130 irreducible k-points): 4 s on 4 vCPUs (AMD EPYC).", "BoltzTraP2, band interpolation and search for valleys (22 atoms, 14 bands, 130 irreducible k-points): 3 s on 4 vCPUs (AMD EPYC).", "Together these used 4.9 vCPU-hours."]}}